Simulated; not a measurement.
{"formula": "SrPtSi3", "space_group": "I4mm", "property": "optical response and colour of a metal", "method": {"name": "r²SCAN", "program": "dft", "known_error": "In our tests on 21 metals, its reflectance near 633 nm missed the measured one by 4 percentage points in the median, but by 19 to 28 in copper, TiN and AuAl₂, and in an earlier test by 38 in VN."}, "notes": ["The spectrum is that of independent particles, without local fields or spin–orbit coupling. The free electrons' damping isn't calculated, but taken as 0.1 eV. The transitions between bands are smeared by 0.1 eV, and their lifetimes, which would smooth peaks and dips, are left out.", "A reflectance is a flat surface's at normal incidence, and the colour is that of its mirror reflection in daylight. They and ε are means over polarisations. The film is free-standing and has that mean ε, and the sunlight is AM1.5G. The sphere is far smaller than the wavelength, and a value for a range is a mean over photon energy. The dip is the lowest clear local minimum from 390 to 750 nm, and its place is only rough.", "The lowest plasmon is taken as the first energy at which ε₁ rises through zero with an ε₂ under 2, or under 5 if that zero is sharp. The strongest peak of energy loss can lie far higher. Over 8 eV ε₁ often grazes zero, so the plasmon can be many eV wide, and another zero could have counted. Its energy hasn't been tested against measurement."], "values": {"unscreened_plasma_energy_of_free_electrons_eV": 4.78, "least_unscreened_plasma_energy_over_polarisations_eV": 4.09, "polarisation_of_plasmon_and_onset": "across c", "lowest_plasmon_eV": 16.12, "interband_onset_eV": null, "reflectance_percent": {"450 nm": 44, "550 nm": 45, "633 nm": 53, "650 nm": 55}, "permittivity_at_633_nm": {"ε1": -2.7, "ε2": 12}, "dip_in_reflectance": {"wavelength_nm": 510, "reflectance_percent": 42}, "interband_ε2": {"0.5 eV": 47, "0.75 eV": 48, "1 eV": 37, "1.25 eV": 33, "1.5 eV": 21, "2 eV": 11, "3 eV": 16, "5 eV": 9.0}, "plasmonic_quality_−ε1/ε2_at_633_nm": 0.23, "colour_CIELAB": {"L*": 74, "a*": 7, "b*": 2, "C*": 7}, "sunlight_absorbed_by_an_opaque_piece_percent": 42, "daylight_through_a_10_nm_film_percent": 37, "width_of_hyperbolic_range_eV": 0.0, "absorption_of_a_small_sphere_in_water_um2_per_um3": {"400 to 700 nm": 16, "700 to 1350 nm": 5.3}, "mean_interband_ε2_from_800_to_2500_nm": 37}, "structure": {"cell": {"a": 4.32, "c": 9.909}, "sites": [["Sr", "2a", 0, 0, 0], ["Pt", "2a", 0, 0, 0.3554], ["Si", "2a", 0, 0, 0.6028], ["Si", "4b", 0, 0.5, 0.2428]], "relaxed_in": "r²SCAN", "starting_structure": "a calculated one, made by putting other elements into a structure from the Materials Project or the Crystallography Open Database and relaxing it with the learned potential PET-OMat"}, "ground_state": {"method": "r²SCAN", "program": "dft", "energy_above_hull_meV_per_atom": 0, "magnetic_order": "none"}, "notes_on_the_results": {"notes": ["The free electrons' plasma energy is 4.78 eV (5.1 across c and 4.1 along c). The plasmon is given for light polarised across c, where the crystal conducts best. That polarisation's ε₁ first rises through zero at 2.38 eV, but with an ε₂ of 11 that is too damped to count as a plasmon. The lowest zero that is sharp, or has little loss, is the plasmon at 16.12 eV.", "Up to 8 eV, the mean ε₂ of the transitions between bands has local peaks of 52 at 0.6 eV and 16 at 3.0 eV. For light polarised across c, the ε₂ of the transitions between bands is already over 1 at 0.3 eV, the lowest energy that is looked at, so no onset is given. A clear window, in which it stays under 1 just above the plasmon, is looked for only where the plasmon lies under 5 eV.", "At 633 nm, by axis, ε is −7.7 + 12i across c and 7.3 + 10i along c. Depending on the polarisation, it reflects 62% across c and 37% along c, a contrast of 25 points.", "The absorption of a small sphere of it in water has no strong, clear peak between 0.5 and 5 eV, but rises to 60 μm² per μm³ by 5 eV. The sphere's plasmon needs ε₁ near −3.5 and a small ε₂.", "From 1.16 eV to 2.38 eV, ε₁ is negative for one polarisation and positive for another, and that is the widest of several such stretches. But to count as hyperbolic it has to be larger in size than ε₂ in both, and no such range is 0.05 eV wide. Within that stretch it comes nearest at 1.93 eV, where ε is −8.4 + 13i across c and 7.0 + 10i along c."]}, "run_times": {"this_property": ["r²SCAN single point with independent-particle optics (5 atoms, 600 k-points, 38 empty bands, k·p interpolation between the k-points): 3.4 min on 4 vCPUs (AMD EPYC)."]}}